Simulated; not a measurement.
{"formula": "Li2Nb4O11", "space_group": "C2/m", "property": "lattice thermal conductivity", "of": {"temperature_K": 300}, "method": {"name": "harmonic phonons by finite displacements in r²SCAN+rVV10", "program": "Our DFT code for the forces and phonopy 4.13 for the interpolation, with our own scripts for the force constants and sums", "known_error": "In our tests of r²SCAN, 11 of 136 crystals with a measured structure had an imaginary mode, and in 7 crystals whose lowest mode was at 20i to 73i cm⁻¹, VASP's lay within 9 cm⁻¹ of it."}, "notes": ["The remaining notes are on the crystal's structure and ground state.", "In a wide-gap oxide of Ti, V, Nb, Ta, Mo or W, the gap in r²SCAN+rVV10 is typically 0 to 15% below the measured edge of absorption, by our tests."], "caution": "Some of these results are doubtful; see the notes after them.", "values": {"conductivity_W_per_m_K": null}, "structure": {"cell": {"a": 15.499, "b": 3.735, "c": 9.365, "beta": 124.78}, "sites": [["Li", "4i", 0.0991, 0, 0.7317], ["Nb", "4i", 0.1509, 0, 0.1342], ["Nb", "4i", 0.3667, 0, 0.57], ["O", "2a", 0, 0, 0], ["O", "4i", 0.1688, 0, 0.4166], ["O", "4i", 0.1685, 0, 0.9676], ["O", "4i", 0.3127, 0, 0.3338], ["O", "4i", 0.348, 0, 0.788], ["O", "4i", 0.4966, 0, 0.3301]], "relaxed_in": "r²SCAN+rVV10", "starting_structure": "a calculated one from the Materials Project"}, "ground_state": {"method": "r²SCAN+rVV10", "program": "our DFT code", "energy_above_hull_meV_per_atom": 111, "magnetic_order": "none"}, "notes_on_the_results": {"notes": ["No conductivity was calculated, since the Boltzmann equation needs every phonon to be real.", "There are imaginary modes at 6 of the 6 wavevectors that were calculated. The lowest calculated mode is 200i cm⁻¹ at Γ. It has 92% of its kinetic energy on Li, and moves the atoms mostly along b. Li moves furthest. So the crystal would distort at 0 K, unless zero-point motion prevents it. Heat can make such a structure stable, which harmonic phonons can't show.", "The remaining notes are on the crystal's structure and ground state.", "Another structure of this formula, one from the Materials Project in space group C2/c, lies 56 meV per atom below the crystal."]}, "run_times": {"this_property": ["Our DFT code, r²SCAN+rVV10 single point (17 atoms, 96 k-points): 18 s on 4 vCPUs (AMD EPYC).", "Our DFT code, r²SCAN+rVV10 single point, 146 runs: from 6 s (17 atoms, 96 k-points) to 22 s (34 atoms, 48 k-points) on 16 vCPUs (AMD EPYC), summing to 39 min.", "Our DFT code, r²SCAN DFPT permittivity and Born charges with their ground state (17 atoms, 40 k-points, further k-points of its own for the field's response): 14 s on 16 vCPUs (AMD EPYC).", "phonopy, phonon spectrum and thermal properties from given force constants (17 atoms): 9 s on 4 vCPUs (AMD EPYC).", "phonopy, phonon density of states from given force constants (17 atoms): 4 s on 4 vCPUs (AMD EPYC).", "Together these used 11 vCPU-hours."]}}